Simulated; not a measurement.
{"formula": "Li3Sr2HgSb4", "space_group": "P-4m2", "property": "orbital make-up of the electronic states", "method": {"name": "r²SCAN+rVV10, with Löwdin's projections of the states", "program": "our DFT code", "known_error": "In our tests on 61 crystals, our DFT code and VASP agreed within 0.05 eV on a centre and 1 point on a share nine times in ten, but another choice of orbitals often changes a share by 10 to 60% of itself, and typically moves a centre by 0.1 eV, or by 0.3 for an early metal's d and 0.7 for a metal's p."}, "notes": ["Our DFT code projects the states on free atoms' orbitals, made orthogonal by Löwdin's method, and our own script averages over energy, so counts and shares are approximate.", "A shell's centre is the mean energy of the middle 80% of its filled states, over all its element's atoms, and its marks are the means around their 10% and 90% points. Its count includes its share of the bonds, so a formally empty shell has one too.", "Energies are from the Fermi level, and states are counted down to −17 eV. A shell may have gaps between its marks, so its centre is a mean and needn't be a level. Weight in a distant band can pull a mark far out, and the centre too.", "Densities of states are of both spins, and are converged to about 5%, except beside narrow peaks and in dips. Those at the Fermi level are averaged over about 0.1 eV, so beside a steep edge they take in its tail.", "The rest of the states lies in shells that aren't named, such as most elements' outer s, or in no orbital, as between the atoms. Most metals' empty p shells aren't projected on, so their neighbours' counts and shares take in part of that weight.", "The empty d shell of Sr is projected on for the shares, and not for the counts.", "The d shell of Sr is wide enough to take in part of the neighbours' states, so its weight at the Fermi level can be too high.", "These states are calculated without spin–orbit coupling, which would split Hg 5d and Sb 5p."], "structure": {"cell": {"a": 4.67, "c": 11.551}, "sites": [["Li", "1a", 0, 0, 0], ["Li", "2g", 0, 0.5, 0.3744], ["Sr", "2g", 0, 0.5, 0.7401], ["Hg", "1b", 0.5, 0.5, 0], ["Sb", "1c", 0.5, 0.5, 0.5], ["Sb", "1d", 0, 0, 0.5], ["Sb", "2g", 0, 0.5, 0.1475]], "relaxed_in": "r²SCAN+rVV10", "starting_structure": "a calculated one from the Alexandria database"}, "values": {"filled_shells": {"Hg 5d": {"electrons_per_atom": 9.9, "centre_eV": -7.84, "lower_mark_eV": -8.4, "upper_mark_eV": -7.4}, "Sb 5s": {"electrons_per_atom": 1.7, "centre_eV": -9.41, "lower_mark_eV": -10.6, "upper_mark_eV": -5.5}, "Sb 5p": {"electrons_per_atom": 4.4, "centre_eV": -2.54, "lower_mark_eV": -5.0, "upper_mark_eV": -1.0}}, "states_at_the_fermi_level_per_eV_per_atom": 0.077, "mean_states_per_eV_per_atom_in_ranges_from_the_fermi_level": {"−1.5 to 0 eV": 0.28, "−0.3 to 0 eV": 0.083, "0 to 0.3 eV": 0.085, "0 to 1.5 eV": 0.22}, "shares_at_the_fermi_level_percent": {"Sb 5p": 75, "Sb 5s": 9, "Sr 4d": 9, "the rest": 7}, "states_at_the_fermi_level_per_eV_per_atom_of_its_element": {"Sr 4d": 0.033, "Hg 5d": 0.001, "Sb 5s": 0.017, "Sb 5p": 0.14}}, "ground_state": {"method": "r²SCAN+rVV10", "program": "our DFT code", "energy_above_hull_meV_per_atom": 0, "magnetic_order": "none"}, "notes_on_the_results": {"notes": ["Within 1.5 eV of the Fermi level the density of states, per eV and atom and averaged over about 0.1 eV, is highest (0.62) at the lower end of that range. Within 1.5 eV of the Fermi level it is lowest (0.077) at the Fermi level."]}, "run_times": {"this_property": ["Our DFT code, r²SCAN+rVV10 single point with density of states, 2 runs (10 atoms, 192 k-points, 1,176-point k-mesh for the density of states): 49 to 60 s each on 16 vCPUs (Intel Xeon).", "Of these, the runs added for the analysis of the shells (methods run: r²SCAN+rVV10) used 16 vCPU-minutes.", "Of these, the runs added for the analysis of the Fermi level (methods run: r²SCAN+rVV10) used 13 vCPU-minutes.", "A calculation may also rest on runs that weren't added for it."]}}